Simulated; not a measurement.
{"formula": "TlNpF5", "space_group": "Immm", "property": "orbital make-up of the electronic states", "method": {"name": "r²SCAN+U (U = 1 eV on Np), with Löwdin's projections of the states", "program": "dft", "known_error": "We haven't tested it with a U on an f shell, and without a U another choice of orbitals often changes a share by 10 to 60% of itself, and typically moves a centre by 0.1 eV, or by 0.3 for an early metal's d and 0.7 for a metal's p."}, "notes": ["The DFT code projects the states on free atoms' orbitals, made orthogonal by Löwdin's method, and our own script averages over energy, so counts and shares are approximate.", "A shell's centre is the mean energy of the middle 80% of its filled states, over all its element's atoms, and its marks are the means around their 10% and 90% points. Its count includes its share of the bonds, so a formally empty shell has one too.", "What a shell has below the lowest energy that is counted, as in the 2s bands of N, O and F, is left out, so its count can be short.", "Energies are from the valence-band top, and states are counted down to −12 eV, or −17 for Tl 6s. A shell may have gaps between its marks, so its centre is a mean and needn't be a level. Weight in a distant band can pull a mark far out, and the centre too.", "The U lowers the filled states of the shell that it acts on and raises the empty ones, so these figures depend on its size.", "In reality the 5f states of Np are much changed by spin–orbit coupling and by correlation, which are left out, so their figures are only a rough guide.", "The shares of the highest filled and the lowest empty state are means over any states that are degenerate with them. Those within 0.3 eV can differ, since a flatter band nearby can outweigh that state.", "The rest of the states lies in shells that aren't named, such as most elements' outer s, or in no orbital, as between the atoms. Most metals' empty p shells aren't projected on, so their neighbours' counts and shares take in part of that weight.", "The d shell of Np is wide enough to take in part of the neighbours' states, so its weight in the filled states can be too high.", "These states are calculated without spin–orbit coupling, which would split Tl 6p.", "The remaining notes are on the crystal's structure and ground state.", "The ground state's moments on neptunium are the spins alone, without the orbital moments that spin–orbit coupling brings. The real moments on neptunium, and their order, may be quite different, or they may vanish.", "With spin–orbit coupling a gap in r²SCAN+U is usually too narrow, so it needn't be nearer the real one than the gap without.", "r²SCAN+U can choose the wrong magnetic order, or give one to a crystal that really has none."], "caution": "The crystal's structure or ground state is in some doubt; see the notes after the results.", "values": {"filled_shells": {"Tl 6s": {"electrons_per_atom": 1.9, "centre_eV": -2.48, "lower_mark_eV": -5.2, "upper_mark_eV": -1.2}, "Tl 6p": {"electrons_per_atom": 0.3, "centre_eV": -3.94, "lower_mark_eV": -4.9, "upper_mark_eV": -2.8}, "Np 6d": {"electrons_per_atom": 1.1, "centre_eV": -4.46, "lower_mark_eV": -5.5, "upper_mark_eV": -3.5}, "Np 5f": {"electrons_per_atom": 3.7, "centre_eV": -0.91, "lower_mark_eV": -3.9, "upper_mark_eV": 0.0}, "F 2p": {"electrons_per_atom": 5.5, "centre_eV": -3.78, "lower_mark_eV": -5.0, "upper_mark_eV": -2.8}}, "shares_within_0.3_eV_of_the_valence_band_top_percent": {"Np 5f": 86, "F 2p": 12, "the rest": 1}, "shares_within_0.3_eV_of_the_conduction_band_bottom_percent": {"Np 5f": 92, "F 2p": 6, "Tl 6p": 1, "the rest": 1}, "shares_of_the_highest_filled_state_percent": {"Np 5f": 81, "F 2p": 16, "Tl 6s": 2, "the rest": 1}, "shares_of_the_lowest_empty_state_percent": {"Np 5f": 93, "F 2p": 5, "the rest": 2}}, "structure": {"cell": {"a": 4.545, "b": 7.777, "c": 9.645}, "sites": [["Tl", "2a", 0, 0, 0], ["Np", "2c", 0.5, 0.5, 0], ["F", "2d", 0.5, 0, 0.5], ["F", "4h", 0, 0.2763, 0.5], ["F", "4i", 0, 0, 0.2806]], "relaxed_in": "r²SCAN+U (U = 1 eV on Np)", "starting_structure": "a calculated one from the Alexandria database"}, "ground_state": {"method": "r²SCAN+U", "program": "dft", "energy_above_hull_meV_per_atom": 107, "magnetic_order": "antiferromagnetic"}, "notes_on_the_results": {"notes": ["The remaining notes are on the crystal's structure and ground state.", "The crystal lies 107 meV per atom above another structure of this formula, one built by analogy with a form of TlThF₅, in space group P2_1/c.", "The electrons with a U may settle in several states, and this is the lowest that a search found in this cell."]}, "run_times": {"this_property": ["r²SCAN+U single point with density of states (14 atoms, 4×4×4 k-mesh, 567-point k-mesh for the density of states, spin-polarised): 28 s on 16 vCPUs (AMD EPYC)."]}}